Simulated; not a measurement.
{"formula": "AgTe2Se3", "space_group": "I4/mmm", "property": "electric field gradients and quadrupole couplings", "method": {"name": "r²SCAN+rVV10", "program": "dft", "known_error": "In our tests on 74 crystals, 83 quadrupole couplings of various elements lay typically 10% from the measured ones, and within 25% four times in five, though small ones can be far off."}, "notes": ["The gradients are for atoms at rest. Vzz is the tensor's principal value of largest size. A site's number counts its element's sites in the structure's order.", "Spin–orbit coupling is left out, which can move the gradients at and beside Te. In our tests it moved some heavy elements' by next to nothing, and Bi's in Bi₂Se₃ by over half."], "caution": "Some of these results are doubtful; see the notes after them.", "values": {"sites": {"Ag": {"Vzz_1e21_V_per_m2": -3.3, "asymmetry": 0.0, "Vzz_axis": "along c (towards a neighbouring Se)"}, "Te": {"Vzz_1e21_V_per_m2": -32.9, "asymmetry": 0.0}, "Se1": {"Vzz_1e21_V_per_m2": 39.6, "asymmetry": 0.0}, "Se2": {"Vzz_1e21_V_per_m2": -24.7, "asymmetry": 0.0}}}, "structure": {"cell": {"a": 4.089, "c": 18.257}, "sites": [["Ag", "2a", 0, 0, 0], ["Te", "4e", 0, 0, 0.3468], ["Se", "2b", 0, 0, 0.5], ["Se", "4e", 0, 0, 0.1463]], "relaxed_in": "r²SCAN+rVV10", "starting_structure": "a calculated one from the Alexandria database"}, "ground_state": {"method": "r²SCAN+rVV10", "program": "dft", "energy_above_hull_meV_per_atom": 44, "magnetic_order": "none"}, "notes_on_the_results": {"notes": ["By Löwdin's projections, Ag's d orbitals hold 9.82 electrons, and dxy + dx²−y² − (dxz + dyz)/2 − dz² is +0.05, with z along the axis of Vzz. These counts move charge from anions to cations, so they compare only between sites with like neighbours, and to about 0.03 electron. A positive imbalance makes Vzz more positive, but uneven p orbitals, which aren't counted, often outweigh it.", "At Te, Se1 and Se2, a coarser mesh of k-points may change the gradient by up to a quarter, or by 0.04 × 10²¹ V/m² where it is small."]}, "run_times": {"this_property": ["r²SCAN+rVV10 single point with electric field gradients, 2 runs (6 atoms): 11 s (2,700 k-points) and 11 s (1,600 k-points) on 16 vCPUs (AMD EPYC).", "r²SCAN+rVV10 single point (6 atoms, 576 k-points): 19 s on 4 vCPUs (AMD EPYC).", "Together these used 7.1 vCPU-minutes."]}}